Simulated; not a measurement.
{"material": "amorphous Si₆₆Ge₂₈Ca₆ oxide", "family": "silicate glasses and oxynitrides", "design": {"base": "Si", "second": "Ge", "second_percent": 28, "third": "Ca", "third_percent": 6, "fourth": null, "fourth_percent": 0, "nitrogen": 0}, "nominal_atomic_percent": {"Ca": 2.04, "Ge": 9.52, "O": 65.99, "Si": 22.45}, "method": "One cell of this glass, which learned potentials quenched from the melt and DFT then relaxed. One cell's values scatter about the glass's. Springs kept the hot anions from pairing. So fast a quench leaves more disorder than a real glass has, and the composition may really crystallise or unmix. VASP then calculated the cells in r²SCAN+rVV10 at one k-point, without spin. A cell counts as relaxed if no force is over 0.15 eV/Å. A learned potential proposes how the ions follow a strain or a field, and directions in which it slides are pinned. That can leave one cell's modulus a fifth too high. The moduli are Voigt's averages, an upper bound. Neighbours are counted within 1.32 times the cation's usual distance to its three nearest anions, and their means are over the cations. The mean bond length averages each kind of bond's median. The formation energy is from the elements' crystals and molecules, whose runs had their own cutoff and k-meshes, with no correction. The electrons' responses are plain r²SCAN's. The spectrum is of independent electrons on a finer mesh, with the empty bands raised by HSE06's shift. Tauc's line is fitted where α is 30,000 to 200,000 per cm, and no gap is given where it ends well below the cells' lowest transitions. The index is at 633 nm, from ε∞ in a finite field, with that spectrum's dispersion.", "check_against_measurements": {"summary": "Against measurements on dense films and bulk glasses of oxides and oxynitrides, this method's mean error, and its root-mean-square error in a change, were: density 1% low and 5% (45 cases); Young's modulus 18% low and 21% (29 cases); index 1% high and 3% (34 cases); dielectric constant κ 3% low and 37% (76 cases); Tauc gap 13% low and 23% (31 cases, and 1 with no value). Over amorphous materials of all sorts, they were 1% high and 2% for 50 bond lengths, and 1% high and 13% for 53 coordination numbers. No formation energy or thermal conductivity was compared.", "properties": {"density": {"bar": "met", "least_change_taken_as_resolved": "12%"}, "Young's modulus": {"bar": "missed, with an error in a change of 21% (23% among films), against a bar of 11% and 64% for predicting no change", "least_change_taken_as_resolved": "26%"}, "refractive index": {"bar": "missed, with an error in a change of 4.1% among films, against a bar of 3.5% and 19% for predicting no change", "least_change_taken_as_resolved": "7%"}, "dielectric constant κ": {"bar": "missed, with an error in a change of 37% (45% among films), against a bar of 15% and 90% for predicting no change", "least_change_taken_as_resolved": "57%"}, "Tauc gap": {"bar": "missed, with an error in a change of 23%, against a bar of 9% and 39% for predicting no change", "least_change_taken_as_resolved": "26%"}, "mean bond length": {"bar": "missed, with an error in a change of 2.7% among films, against a bar of 2% and 22% for predicting no change", "least_change_taken_as_resolved": "4%"}, "mean coordination number": {"bar": "missed, with an error in a change of 13% (15% among films), against a bar of 10% and 69% for predicting no change", "least_change_taken_as_resolved": "17%"}}}, "atoms_in_the_cell": {"Ca": 2, "Ge": 9, "O": 64, "Si": 22}, "density_g_per_cm3": 2.639, "youngs_modulus_gpa": 65.202, "mean_coordination": 4.242, "mean_bond_length_angstrom": 1.751, "formation_energy_ev_per_atom": -2.645, "static_dielectric_constant": 4.719, "refractive_index": 1.51, "tauc_gap_ev": 6.232, "bulk_modulus_gpa": 37.675, "shear_modulus_gpa": 26.908, "electronic_dielectric_constant": 2.252, "hse06_gap_between_levels_at_gamma_ev": 5.418, "failures": [], "structure_from_the_learned_potential": {"cubic_cell_side_angstrom": 11.47, "positions_angstrom": {"Ca": [[9.313, 8.51, 7.556], [10.8, 9.738, 4.604]], "Ge": [[6.279, 10.865, 0.478], [6.101, 7.207, 5.888], [7.214, 2.91, 3.317], [5.459, 2.097, 10.553], [2.138, 4.869, 5.533], [9.412, 6.39, 5.524], [10.153, 1.71, 3.552], [10.802, 7.924, 1.44], [4.43, 5.616, 1.344]], "O": [[6.122, 3.818, 4.321], [10.939, 2.58, 2.298], [11.349, 1.861, 9.644], [0.088, 7.594, 2.982], [3.87, 4.721, 5.502], [5.859, 4.848, 0.75], [6.018, 6.709, 7.597], [1.425, 5.213, 7.086], [2.077, 8.952, 7.444], [5.547, 2.123, 8.81], [4.425, 8.756, 8.416], [1.478, 3.364, 4.931], [5.89, 11.051, 8.171], [11.283, 1.328, 4.831], [7.765, 6.098, 5.858], [8.375, 9.546, 3.476], [7.004, 8.717, 8.904], [5.405, 7.031, 10.168], [10.068, 0.959, 7.462], [5.558, 9.371, 11.318], [8.47, 10.576, 8.197], [8.753, 10.832, 5.689], [0.535, 6.511, 9.178], [6.481, 11.055, 4.518], [10.953, 4.239, 8.737], [7.309, 11.027, 10.431], [8.674, 2.384, 4.18], [4.323, 7.904, 5.984], [11.138, 9.741, 6.707], [5.475, 10.629, 2.09], [1.725, 3.78, 10.016], [4.167, 0.449, 4.02], [0.365, 5.065, 2.205], [2.253, 0.858, 5.572], [0.79, 2.178, 7.191], [5.654, 6.403, 4.4], [7.416, 7.583, 0.266], [9.622, 7.282, 10.165], [7.442, 1.299, 7.055], [10.347, 6.213, 7.113], [11.347, 8.972, 9.108], [4.886, 7.287, 1.301], [9.682, 8.066, 5.335], [7.892, 11.101, 1.321], [6.978, 2.823, 11.036], [10.353, 5.5, 4.321], [1.791, 3.139, 1.067], [8.242, 5.128, 11.14], [9.617, 6.68, 1.249], [0.379, 7.87, 0.044], [4.045, 3.011, 10.977], [10.114, 9.512, 1.525], [0.911, 11.272, 8.398], [3.076, 5.295, 0.307], [7.016, 8.768, 5.758], [7.896, 3.729, 1.927], [6.265, 1.571, 2.766], [3.84, 10.423, 6.29], [4.092, 4.937, 2.906], [4.808, 1.334, 6.442], [9.939, 0.055, 3.002], [5.156, 0.672, 11.457], [1.526, 6.072, 4.425], [11.001, 3.816, 11.44]], "Si": [[5.808, 7.822, 0.073], [8.689, 0.269, 7.072], [4.956, 4.959, 4.288], [3.795, 0.386, 5.589], [8.972, 10.44, 2.233], [0.033, 1.155, 8.197], [11.245, 7.64, 10.024], [1.098, 1.961, 5.621], [2.697, 3.773, 11.316], [0.725, 9.736, 7.88], [8.68, 6.654, 11.39], [0.137, 3.429, 9.974], [5.584, 0.188, 3.293], [7.065, 10.343, 9.037], [7.595, 9.968, 4.853], [0.09, 5.523, 7.953], [5.899, 1.111, 7.612], [5.651, 7.766, 8.751], [0.282, 3.647, 1.417], [0.201, 6.006, 3.504], [7.248, 4.117, 0.478], [3.67, 8.977, 6.989]]}}, "structure_relaxed_by_dft": {"cubic_cell_side_angstrom": 11.434, "positions_angstrom": {"Ca": [[9.28, 8.473, 7.493], [10.826, 9.702, 4.555]], "Ge": [[6.263, 10.827, 0.465], [6.101, 7.181, 5.872], [7.182, 2.891, 3.307], [5.442, 2.097, 10.513], [2.144, 4.87, 5.537], [9.404, 6.374, 5.491], [10.115, 1.702, 3.551], [10.775, 7.904, 1.439], [4.405, 5.591, 1.359]], "O": [[6.103, 3.793, 4.33], [10.907, 2.588, 2.312], [11.308, 1.853, 9.638], [0.097, 7.586, 2.986], [3.876, 4.718, 5.521], [5.836, 4.814, 0.783], [5.962, 6.65, 7.572], [1.433, 5.192, 7.091], [2.06, 8.903, 7.412], [5.531, 2.118, 8.771], [4.4, 8.708, 8.393], [1.476, 3.37, 4.917], [5.869, 11.008, 8.128], [11.223, 1.348, 4.852], [7.758, 6.117, 5.877], [8.349, 9.51, 3.44], [6.978, 8.663, 8.863], [5.386, 6.983, 10.153], [10.041, 0.967, 7.454], [5.519, 9.34, 11.263], [8.443, 10.526, 8.14], [8.754, 10.81, 5.64], [0.538, 6.485, 9.169], [6.468, 11.032, 4.494], [10.884, 4.234, 8.712], [7.3, 10.97, 10.387], [8.621, 2.342, 4.185], [4.317, 7.875, 5.946], [11.092, 9.729, 6.669], [5.454, 10.574, 2.075], [1.7, 3.783, 9.979], [4.133, 0.425, 3.992], [0.403, 5.069, 2.196], [2.231, 0.859, 5.557], [0.798, 2.193, 7.192], [5.662, 6.378, 4.371], [7.385, 7.571, 0.295], [9.59, 7.268, 10.157], [7.422, 1.289, 7.011], [10.334, 6.222, 7.081], [11.294, 8.942, 9.062], [4.859, 7.265, 1.32], [9.672, 8.049, 5.271], [7.864, 11.112, 1.322], [6.965, 2.803, 11.006], [10.345, 5.459, 4.307], [1.781, 3.118, 1.056], [8.205, 5.118, 11.106], [9.583, 6.657, 1.277], [0.395, 7.849, 0.048], [4.028, 3.01, 10.93], [10.071, 9.487, 1.477], [0.922, 11.237, 8.369], [3.054, 5.287, 0.31], [7.009, 8.757, 5.754], [7.894, 3.711, 1.931], [6.208, 1.576, 2.737], [3.812, 10.381, 6.263], [4.06, 4.905, 2.92], [4.787, 1.33, 6.405], [9.937, 0.048, 2.986], [5.135, 0.664, 11.402], [1.538, 6.083, 4.436], [10.95, 3.829, 11.418]], "Si": [[5.777, 7.795, 0.086], [8.68, 0.267, 7.029], [4.944, 4.94, 4.29], [3.769, 0.379, 5.564], [8.951, 10.418, 2.209], [0.042, 1.156, 8.189], [11.21, 7.624, 9.999], [1.087, 1.973, 5.618], [2.68, 3.768, 11.272], [0.716, 9.704, 7.843], [8.648, 6.639, 11.378], [0.11, 3.429, 9.95], [5.557, 0.18, 3.27], [7.047, 10.291, 8.988], [7.588, 9.939, 4.822], [0.087, 5.511, 7.938], [5.883, 1.108, 7.571], [5.623, 7.709, 8.73], [0.283, 3.648, 1.421], [0.223, 6.0, 3.499], [7.232, 4.098, 0.487], [3.652, 8.933, 6.962]]}}, "run_times": ["melt and quench on the learned potential PET-MAD-S 1.6 (with VASP's single points, to correct its pressure), 6 runs (97 to 103 atoms): 7,987 to 11,046 s each on 4 vCPUs (AMD EPYC).", "r²SCAN+rVV10 relaxation in VASP, 6 runs (97 to 103 atoms): 788 to 1,250 s each on 16 vCPUs (AMD EPYC, Intel Xeon).", "r²SCAN response to a field in VASP, 4 runs (97 to 103 atoms): 1,914 to 2,520 s each on 16 vCPUs (AMD EPYC).", "r²SCAN+rVV10 force constants in VASP, 4 runs (97 to 103 atoms): 1,339 to 1,993 s each on 16 vCPUs (AMD EPYC).", "r²SCAN+rVV10 elastic constants in VASP, 6 runs (97 to 103 atoms): 1,820 to 2,894 s each on 16 vCPUs (AMD EPYC, Intel Xeon).", "HSE06 levels in VASP, 4 runs (97 to 103 atoms): 187 to 328 s each on 16 vCPUs (AMD EPYC, Intel Xeon).", "r²SCAN optical spectrum in VASP, 4 runs (97 to 103 atoms): 857 to 1,186 s each on 16 vCPUs (AMD EPYC, Intel Xeon).", "r²SCAN response to a field in VASP (again, by damped steps, as the Born charges had missed their sum rule), 2 runs (97 atoms): 2,378 to 4,440 s each on 16 vCPUs (AMD EPYC)."]}